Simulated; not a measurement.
{"formula": "Ba3Sc4O9", "space_group": "R-3m", "property": "surface energy and band edges", "of": {"face": "(0 2 -2 7)", "termination": "Ba (out of Ba3Sc4O9), with Ba2Sc4O9 (out of Ba3Sc4O9) at 1.92 Å and Ba3Sc4O9 at 3.93 Å beneath it as cut"}, "method": {"name": "r²SCAN on a slab, with HSE06 for the band edges that are marked so", "program": "dft", "known_error": "In our tests on ten faces, ionisation energies were on average 0.4 eV off in HSE06 and 0.8 in r²SCAN, and up to 1.1 and 1.7 too low (MgO), and seven faces' affinities 0.3 and 0.4 eV off on average, and up to 0.9 and 1.2; the surface energy is untested."}, "notes": ["The band edges are the crystal's own, and leave out the face's states in the gap.", "The cut isn't flat, but goes round some atoms.", "The cut breaks 19.3 Ba–O (2.68 to 3.14 Å) and 8.8 Sc–O (2.06 to 2.25 Å) bonds per nm², for the two new faces together.", "The slab is bare and stoichiometric. A learned potential (PET-OMat) chose its cut and starting positions, from which r²SCAN relaxed it, with its middle held. A reconstruction may have been missed.", "The remaining notes are on the crystal's structure and ground state.", "The gap in r²SCAN is typically 20 to 30% too narrow, by our tests."], "caution": "Some of these results are doubtful; see the notes after them.", "structure": {"cell": {"a": 5.789, "c": 23.816}, "sites": [["Ba", "3a", 0, 0, 0], ["Ba", "6c", 0, 0, 0.4211], ["Sc", "6c", 0, 0, 0.1577], ["Sc", "6c", 0, 0, 0.2821], ["O", "9e", 0.5, 0, 0], ["O", "18h", 0.1614, 0.8386, 0.7769]], "relaxed_in": "r²SCAN", "starting_structure": "a calculated one, made by putting other elements into a structure from the Materials Project or the Crystallography Open Database and relaxing it with the learned potential PET-OMat", "slab": {"atoms": 144, "thickness_A": 18.2, "surface_cell": {"a": 5.79, "b": 19.93, "gamma": 81.7}}}, "values": {"surface_energy_J_per_m2": 1.06, "ionisation_energy_eV": 3.73, "electron_affinity_eV": -0.24, "ionisation_energy_hse06_eV": 4.32, "electron_affinity_hse06_eV": -0.63, "gap_at_face_eV": 2.64, "filled_surface_states_above_valence_top_eV": 0.18, "empty_surface_states_below_conduction_bottom_eV": 1.16, "tensile_surface_stress_averaged_over_directions_N_per_m": 1.3, "outer_atoms_move_out_from_slab_middle_A": {"Ba": -0.19}}, "ground_state": {"method": "r²SCAN", "program": "dft", "energy_above_hull_meV_per_atom": 0, "magnetic_order": "none"}, "notes_on_the_results": {"notes": ["The lowest of the face's empty states lies only 0.91 eV under the vacuum level, and so may reach well outside the face.", "The gap at the face isn't converged with thickness: a thinner slab's is at most 2.17 eV.", "The surface stress isn't converged with thickness: a thinner slab gives 1.1 N/m.", "Another cut of this face gives 1.09 J/m²."]}, "run_times": {"this_property": ["The learned potential PET-OMat, first guess at the structure, which DFT may not use (16 atoms): 8 s on 4 vCPUs (AMD EPYC).", "The learned potential PET-OMat, screening and relaxations of candidate slabs, 4 runs: from 84 s (at most 128 atoms, 1 face) to 14 min (at most 128 atoms, 14 faces) on 16 vCPUs (AMD EPYC), summing to 22 min.", "r²SCAN single point, 13 runs (cell with vacuum): from 10 s (48 atoms, 16 k-points) to 2.6 min (160 atoms, 8 k-points) on 16 vCPUs (AMD EPYC), summing to 13 min.", "r²SCAN single point, 7 runs: from 9 s (16 atoms, 4×4×4 k-mesh) to 38 s (48 atoms, 6 k-points, cell with vacuum) on 4 vCPUs (AMD EPYC), summing to 2.4 min.", "r²SCAN relaxation in a fixed cell, 10 runs (cell with vacuum): from 12 s (32 atoms, 9 k-points, 7 steps) to 91 s (144 atoms, 3 k-points, 9 steps) on 16 vCPUs (AMD EPYC), summing to 8.3 min.", "r²SCAN single point with band energies, 5 runs (cell with vacuum): from 21 s (48 atoms, 16 k-points, bands at 12 k-points) to 4.5 min (160 atoms, 8 k-points, bands at 18 k-points) on 16 vCPUs (AMD EPYC), summing to 13 min.", "r²SCAN single point with band energies, 2 runs (16 atoms, bands at 1 k-point): 6 s (25 k-points) and 7 s (36 k-points) on 4 vCPUs (AMD EPYC).", "HSE06 single point with band energies (16 atoms, 25 k-points, bands at 4 k-points): 15 s on 16 vCPUs (AMD EPYC).", "HSE06 single point, 2 runs (cell with vacuum): 1.8 min (32 atoms, 9 k-points) and 11 min (48 atoms, 6 k-points) on 16 vCPUs (AMD EPYC).", "HSE06 single point, 3 runs (96 atoms, 3 k-points, cell with vacuum): 68 to 82 min each on 32 vCPUs (AMD EPYC), summing to 3.6 h.", "Together these used 135 vCPU-hours.", "These runs were for 5 cuts of its faces together."]}}